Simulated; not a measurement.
{"formula": "V2NiAu", "space_group": "P4/mmm", "property": "orbital make-up of the electronic states", "method": {"name": "r²SCAN, with Löwdin's projections of the states", "program": "our DFT code", "known_error": "In our tests on 61 crystals, our DFT code and VASP agreed within 0.05 eV on a centre and 1 point on a share nine times in ten, but another choice of orbitals often changes a share by 10 to 60% of itself, and typically moves a centre by 0.1 eV, or by 0.3 for an early metal's d and 0.7 for a metal's p."}, "notes": ["Our DFT code projects the states on free atoms' orbitals, made orthogonal by Löwdin's method, and our own script averages over energy, so counts and shares are approximate.", "A shell's centre is the mean energy of the middle 80% of its filled states, over all its element's atoms, and its marks are the means around their 10% and 90% points. Its count includes its share of the bonds, so a formally empty shell has one too.", "Energies are from the Fermi level, and states are counted down to −12 eV, or −17 for V 3d. A shell may have gaps between its marks, so its centre is a mean and needn't be a level. Weight in a distant band can pull a mark far out, and the centre too.", "Densities of states are of both spins, and are converged to about 5%, except beside narrow peaks and in dips. Those at the Fermi level are averaged over about 0.1 eV, so beside a steep edge they take in its tail.", "The rest of the states lies in shells that aren't named, such as most elements' outer s, or in no orbital, as between the atoms. Most metals' empty p shells aren't projected on, so their neighbours' counts and shares take in part of that weight.", "These states are calculated without spin–orbit coupling, which would split Au 5d.", "The remaining notes are on the crystal's structure and ground state.", "r²SCAN can give a metal moments that are too large, or that the real one lacks, and can choose the wrong order."], "values": {"filled_shells": {"V 3d": {"electrons_per_atom": 4.0, "centre_eV": -1.56, "lower_mark_eV": -4.7, "upper_mark_eV": -0.3}, "Ni 3d": {"electrons_per_atom": 8.8, "centre_eV": -1.96, "lower_mark_eV": -3.5, "upper_mark_eV": -0.9}, "Au 5d": {"electrons_per_atom": 9.5, "centre_eV": -5.82, "lower_mark_eV": -6.5, "upper_mark_eV": -3.7}}, "states_at_the_fermi_level_per_eV_per_atom": 0.95, "mean_states_per_eV_per_atom_in_ranges_from_the_fermi_level": {"−1.5 to 0 eV": 1.29, "−0.3 to 0 eV": 0.95, "0 to 0.3 eV": 1.03, "0 to 1.5 eV": 0.69}, "shares_at_the_fermi_level_percent": {"V 3d": 67, "Ni 3d": 21, "Au 5d": 5, "the rest": 7}, "states_at_the_fermi_level_per_eV_per_atom_of_its_element": {"V 3d": 1.27, "Ni 3d": 0.8, "Au 5d": 0.19}}, "structure": {"cell": {"a": 3.686, "c": 4.016}, "sites": [["V", "2e", 0, 0.5, 0.5], ["Ni", "1a", 0, 0, 0], ["Au", "1c", 0.5, 0.5, 0]], "relaxed_in": "r²SCAN", "starting_structure": "a calculated one from the Alexandria database"}, "ground_state": {"method": "r²SCAN", "program": "our DFT code", "energy_above_hull_meV_per_atom": 75, "magnetic_order": "antiferromagnetic"}, "notes_on_the_results": {"notes": ["Within 1.5 eV of the Fermi level the density of states, per eV and atom and averaged over about 0.1 eV, is highest (1.87) at −1.45 eV. It stays above half of that from −2.73 to −0.48 eV, which reaches beyond those 1.5 eV. Within 1.5 eV of the Fermi level it is lowest (0.28) at +1.00 eV."]}, "run_times": {"this_property": ["Our DFT code, r²SCAN single point with density of states (4 atoms, 900 k-points, 5,184-point k-mesh for the density of states, spin-polarised): 27 s on 16 vCPUs (AMD EPYC)."]}}